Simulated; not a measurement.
{"material": "amorphous Ge₂₈S₅₆Se₁₆", "family": "infrared chalcogenide glasses", "design": {"base": "S", "second": "Ge", "second_percent": 28, "third": "Se", "third_percent": 16, "fourth": null, "fourth_percent": 0}, "nominal_atomic_percent": {"Ge": 28.0, "S": 56.0, "Se": 16.0}, "method": "One cell of this glass, which learned potentials quenched from the melt and DFT then relaxed. One cell's values scatter about the glass's. The melts were cooled under a load, which was chosen to bring six trial glasses near their measured densities. So fast a quench leaves more disorder than a real glass has, and the composition may really crystallise or unmix. VASP then calculated the cells in r²SCAN+rVV10 at one k-point, without spin. A learned potential proposes how the ions follow a strain or a field, and directions in which it slides are pinned. That can leave one cell's modulus a fifth too high. The moduli are Voigt's averages, an upper bound. Neighbours are counted within 0.4 Å of the sum of their covalent radii but not across four-membered rings, and their means are over the atoms. The mean bond length averages each kind of bond's median. The formation energy is from the elements' crystals and molecules, with no correction. The electrons' responses are plain r²SCAN's. The spectrum is of independent electrons on a finer mesh, with the empty bands raised by HSE06's shift. Tauc's line is fitted where α is 100,000 to 400,000 per cm. The index is at 1550 nm, from that spectrum alone. The index leaves out the defects' absorption, below the Tauc gap or under 0.25 eV in r²SCAN. A nearly gapless cell's index can be a fifth from the others'.", "check_against_measurements": {"summary": "Against measurements on chalcogenide films and glasses, this method's mean error, and its root-mean-square error in a change, were: density 3% low and 4% (32 cases, and 1 with no value); Young's modulus 14% low and 20% (32 cases); index 7% high and 11% (18 cases); dielectric constant κ 4% high and 24% (8 cases, and 2 with no value); Tauc gap 22% low and 29% (27 cases). Over amorphous materials of all sorts, they were 1% high and 2% for 50 bond lengths, and 1% high and 13% for 53 coordination numbers. Between like materials the Tauc gap did no better than predicting no change. There were too few cases to judge dielectric constant κ. No formation energy or thermal conductivity was compared.", "properties": {"density": {"bar": "met", "least_change_taken_as_resolved": "10%"}, "Young's modulus": {"bar": "missed, with an error in a change of 20%, against a bar of 13% and 44% for predicting no change", "least_change_taken_as_resolved": "22%"}, "refractive index": {"bar": "missed, with an error in a change of 11%, against a bar of 3.5% and 22% for predicting no change", "least_change_taken_as_resolved": "13%"}, "mean bond length": {"bar": "missed, with an error in a change of 2.7% among films, against a bar of 2% and 22% for predicting no change", "least_change_taken_as_resolved": "4%"}, "mean coordination number": {"bar": "missed, with an error in a change of 13% (15% among films), against a bar of 10% and 69% for predicting no change", "least_change_taken_as_resolved": "17%"}}, "failed": {"Tauc gap, between like materials": "an error in a change of 29%, against a bar of 9% and 24% for predicting no change"}}, "atoms_in_the_cell": {"Ge": 28, "S": 56, "Se": 16}, "density_g_per_cm3": 2.825, "youngs_modulus_gpa": 11.863, "mean_coordination": 2.54, "mean_bond_length_angstrom": 2.248, "formation_energy_ev_per_atom": -0.207, "static_dielectric_constant": 5.689, "refractive_index": 2.069, "bulk_modulus_gpa": 8.491, "shear_modulus_gpa": 4.681, "electronic_dielectric_constant": 4.291, "hse06_gap_between_levels_at_gamma_ev": 2.397, "failures": [], "structure_from_the_learned_potential": {"cubic_cell_side_angstrom": 14.368, "positions_angstrom": {"Ge": [[8.962, 5.502, 4.938], [7.125, 12.506, 13.581], [9.231, 10.324, 8.096], [6.566, 4.479, 12.801], [11.826, 1.884, 14.102], [13.11, 8.301, 13.827], [14.325, 3.171, 5.988], [6.497, 11.966, 7.667], [4.19, 5.581, 9.196], [2.313, 8.674, 12.935], [4.566, 6.365, 0.48], [12.202, 10.354, 6.606], [13.439, 4.015, 9.087], [3.912, 9.195, 4.483], [6.316, 7.767, 3.388], [4.284, 3.02, 0.769], [8.438, 12.914, 10.267], [4.807, 14.058, 1.17], [7.541, 3.029, 6.501], [7.631, 5.153, 9.806], [3.884, 11.761, 14.14], [13.182, 3.986, 11.919], [4.108, 2.958, 7.82], [0.802, 10.354, 5.192], [10.552, 13.167, 12.835], [3.404, 11.683, 6.928], [0.795, 2.771, 0.078], [13.122, 2.586, 2.919]], "S": [[3.693, 12.299, 1.953], [13.887, 1.024, 13.883], [9.143, 11.559, 13.526], [10.888, 8.914, 2.518], [8.547, 10.667, 10.206], [0.375, 7.72, 12.413], [2.807, 2.49, 13.532], [9.168, 1.524, 6.136], [6.408, 2.949, 0.042], [11.52, 9.159, 12.487], [11.192, 3.136, 12.407], [7.968, 13.567, 8.202], [0.87, 2.993, 2.281], [4.219, 5.024, 7.015], [1.935, 9.564, 3.468], [9.239, 5.945, 11.157], [3.664, 4.841, 1.856], [3.244, 8.168, 0.545], [14.364, 4.692, 13.66], [11.841, 2.901, 7.988], [11.561, 3.229, 1.497], [10.611, 11.807, 7.133], [4.338, 1.478, 2.385], [8.171, 6.107, 12.917], [14.339, 2.629, 10.589], [7.495, 10.211, 6.73], [11.331, 8.297, 6.414], [4.606, 5.585, 12.772], [13.229, 1.605, 7.191], [6.022, 1.827, 7.557], [7.008, 13.707, 1.105], [12.556, 10.683, 11.622], [8.219, 7.595, 4.506], [6.057, 6.709, 9.692], [1.547, 12.318, 5.923], [10.32, 7.555, 1.067], [5.779, 10.689, 13.651], [3.504, 8.559, 11.02], [12.726, 5.61, 10.46], [4.023, 13.89, 13.448], [7.021, 3.346, 10.954], [4.42, 7.023, 4.31], [13.404, 10.827, 8.423], [0.645, 9.5, 8.422], [0.583, 8.596, 6.614], [10.704, 0.032, 3.482], [3.906, 9.522, 6.689], [5.134, 12.861, 6.165], [10.431, 13.784, 10.696], [2.532, 1.492, 7.169], [13.679, 9.803, 1.032], [11.752, 10.424, 1.443], [10.25, 0.362, 0.018], [13.079, 10.872, 4.614], [12.038, 6.564, 0.455], [12.924, 4.105, 4.538]], "Se": [[12.944, 0.345, 3.661], [12.748, 12.336, 13.077], [3.261, 12.181, 9.222], [9.561, 1.795, 3.928], [5.748, 10.058, 3.28], [6.781, 13.841, 11.666], [5.318, 11.108, 9.573], [10.369, 8.259, 8.394], [8.817, 4.619, 7.833], [6.936, 4.143, 4.537], [2.436, 7.113, 9.741], [1.944, 2.148, 5.14], [6.751, 6.872, 1.223], [0.505, 4.93, 7.481], [1.904, 10.988, 13.168], [3.622, 3.464, 10.071]]}}, "structure_relaxed_by_dft": {"cubic_cell_side_angstrom": 14.411, "positions_angstrom": {"Ge": [[8.96, 5.535, 4.995], [7.114, 12.542, 13.646], [9.239, 10.275, 8.19], [6.604, 4.5, 12.799], [11.857, 1.955, 14.153], [13.138, 8.358, 13.756], [14.374, 3.213, 6.002], [6.497, 11.972, 7.746], [4.215, 5.595, 9.229], [2.317, 8.688, 12.94], [4.591, 6.41, 0.445], [12.223, 10.276, 6.69], [13.483, 4.076, 9.105], [3.892, 9.231, 4.465], [6.303, 7.792, 3.393], [4.293, 3.049, 0.722], [8.476, 12.889, 10.339], [4.764, 14.119, 1.162], [7.592, 2.995, 6.54], [7.662, 5.184, 9.807], [3.877, 11.782, 14.203], [13.226, 4.037, 11.944], [4.123, 2.955, 7.86], [0.793, 10.364, 5.225], [10.543, 13.273, 12.944], [3.4, 11.692, 6.97], [0.805, 2.812, 0.061], [13.216, 2.656, 2.903]], "S": [[3.652, 12.361, 1.972], [13.919, 1.074, 13.911], [9.157, 11.634, 13.634], [11.002, 8.767, 2.476], [8.644, 10.646, 10.328], [0.383, 7.752, 12.371], [2.812, 2.506, 13.532], [9.168, 1.445, 6.189], [6.418, 2.957, 14.411], [11.6, 9.304, 12.414], [11.22, 3.207, 12.451], [8.003, 13.56, 8.275], [0.917, 3.068, 2.261], [4.246, 5.015, 7.041], [1.92, 9.624, 3.453], [9.273, 5.97, 11.168], [3.689, 4.875, 1.82], [3.23, 8.187, 0.528], [0.039, 4.742, 13.663], [11.872, 2.986, 7.983], [11.637, 3.318, 1.501], [10.624, 11.742, 7.207], [4.334, 1.52, 2.36], [8.197, 6.136, 12.918], [14.348, 2.652, 10.603], [7.471, 10.173, 6.852], [11.346, 8.221, 6.497], [4.655, 5.637, 12.773], [13.241, 1.672, 7.202], [6.053, 1.826, 7.626], [6.976, 13.778, 1.101], [12.708, 10.874, 11.745], [8.235, 7.622, 4.475], [6.084, 6.744, 9.687], [1.542, 12.336, 5.956], [10.395, 7.535, 0.949], [5.783, 10.709, 13.729], [3.517, 8.587, 11.031], [12.784, 5.683, 10.494], [3.98, 13.915, 13.482], [7.017, 3.369, 10.937], [4.392, 7.05, 4.292], [13.435, 10.724, 8.497], [0.647, 9.391, 8.448], [0.59, 8.578, 6.602], [10.821, 0.14, 3.473], [3.895, 9.528, 6.681], [5.151, 12.882, 6.227], [10.442, 13.835, 10.791], [2.559, 1.481, 7.165], [13.748, 9.765, 0.983], [11.82, 10.349, 1.473], [10.248, 0.459, 0.061], [13.086, 10.869, 4.707], [12.121, 6.565, 0.296], [12.998, 4.166, 4.529]], "Se": [[13.055, 0.428, 3.684], [12.72, 12.443, 13.308], [3.259, 12.186, 9.269], [9.638, 1.841, 3.993], [5.737, 10.089, 3.261], [6.784, 13.83, 11.7], [5.299, 11.076, 9.615], [10.353, 8.192, 8.468], [8.846, 4.657, 7.832], [6.972, 4.113, 4.573], [2.471, 7.147, 9.735], [1.96, 2.181, 5.161], [6.77, 6.892, 1.237], [0.537, 4.963, 7.501], [1.902, 10.998, 13.218], [3.633, 3.479, 10.117]]}}, "run_times": ["melt and quench on a learned NEP in LAMMPS, and an anneal on PET-MAD-S 1.6, 6 runs (100 atoms): 1,135 to 1,205 s each on 4 vCPUs (AMD EPYC).", "r²SCAN+rVV10 relaxation in VASP, 6 runs (100 atoms): 273 to 602 s each on 16 vCPUs (AMD EPYC, Intel Xeon).", "r²SCAN response to a field in VASP, 4 runs (100 atoms): 980 to 2,597 s each on 16 vCPUs (AMD EPYC, Intel Xeon).", "r²SCAN+rVV10 force constants in VASP, 4 runs (100 atoms): 581 to 702 s each on 16 vCPUs (AMD EPYC, Intel Xeon).", "r²SCAN+rVV10 elastic constants in VASP, 6 runs (100 atoms): 703 to 1,280 s each on 16 vCPUs (AMD EPYC, Intel Xeon).", "HSE06 levels in VASP, 4 runs (100 atoms): 178 to 279 s each on 16 vCPUs (AMD EPYC, Intel Xeon).", "r²SCAN optical spectrum in VASP, 4 runs (100 atoms): 376 to 945 s each on 16 vCPUs (AMD EPYC, Intel Xeon)."]}